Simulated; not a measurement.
{"material": "amorphous Al₀.₅Si₀.₅O₀.₃₉N₀.₉₁ on GaN", "family": "amorphous insulators on GaN and silicon carbide", "design": {"channel": "GaN", "host": "Si", "guest": "Al", "share": 0.5, "nitrogen": 0.7}, "what": "one periodic stack of amorphous Al₀.₅Si₀.₅O₀.₃₉N₀.₉₁ and GaN(0001), with two interfaces", "formula": "Al31Ga120H18N181O26Si31", "method": "Quenched from the melt with the learned potential PET-MAD, and partly relaxed in r²SCAN with the channel's inner planes held. The barriers use this stack's line-up, HSE06 edges for the channel, and dielectric-dependent PBE0 edges for the vibrating glass. The channel is two mirrored halves, whose backs are capped with hydrogen and face each other across a gap.", "check_against_measurements": {"summary": "Barriers for holes were compared with 18 photoemission values from three groups, mostly of simple oxides on GaN. A change of insulator within one group's values was 0.63 eV off, against 1.03 eV for predicting no change, but among the metal oxides alone it was hardly better than predicting no change. Barriers for electrons failed the same check (1.6 eV off, no better than no change), and oxynitrides, the interface's own dipole and the other properties are unchecked.", "properties": {"barrier for holes": {"bar": "missed, with an error in a change of 0.63 eV, where 0.5 was allowed and predicting no change gives 1.03", "least_change_taken_as_resolved": "0.65 eV"}}, "failed": {"barrier for electrons": "an error in a change of 1.63 eV, against a bar of 0.50 and 1.60 for predicting no change"}}, "known_limit": "Against 12 measured cases on GaN and SiC, ten of this method's conduction edges were within about 0.8 eV, as often high as low. MgO's was about 3 eV too low, and that of an oxide of Al and Ti 1.5 eV too high. So a change in the barrier for electrons between insulators was no better than predicting none.", "caveats": ["By our own rule, a cell is partly crystallised if its cations' strongest Bragg peak is over half a perfect crystal's. Glassy ones have 0.15 to 0.4 of it, and some lie between.", "The hybrid's gaps of these glasses can miss those of real films by about 2 eV either way. Silica's is 9.9 eV against a measured 8.9 (Afanas'ev and Stesmans, 2000), and MgO's barriers on GaN are 2.3 eV for holes and 0.1 for electrons, against a measured 1.2 and 2.8 (Supardan and colleagues, 2019)."], "against_photoemission": "This very pair wasn't compared. In the check's Si₃N₄ on GaN, the barrier for holes is 0.53 eV above one group's measured value. Nitrogen moves the valence edge, and this design may miss by another amount.", "quench_ps": 13.8, "partly_crystallised": false, "strongest_bragg_peak_of_the_cations": 0.279, "barriers_ev": {"electrons": 2.74, "holes": -0.989}, "r2scan_gap_at_one_k_point_ev": 0.154, "largest_force_left_ev_angstrom": 0.082, "structure_from_learned_potential": {"lattice_angstrom": [[9.567, 5.524, 0.0], [-9.567, 5.524, 0.0], [0.0, 0.0, 46.957]], "sites_fractional": [["Ga", 0.0032, 0.5013, 0.595], ["Ga", 0.1654, 0.8361, 0.5959], ["Ga", 0.0017, 0.9994, 0.597], ["Ga", 0.169, 0.3301, 0.5946], ["Ga", 0.3351, 0.6692, 0.5936], ["Ga", 0.338, 0.1725, 0.5983], ["Ga", 0.4971, 0.5013, 0.6007], ["Ga", 0.6682, 0.8342, 0.5937], ["Ga", 0.5038, 0.0058, 0.5943], ["Ga", 0.6615, 0.3381, 0.6033], ["Ga", 0.8347, 0.6683, 0.5962], ["Ga", 0.8303, 0.1647, 0.5956], ["N", 0.1673, 0.6706, 0.5831], ["N", 0.3329, 0.0012, 0.5842], ["N", 0.1673, 0.1633, 0.5828], ["N", 0.3327, 0.5006, 0.5838], ["N", 0.5019, 0.8355, 0.5816], ["N", 0.5027, 0.34, 0.5845], ["N", 0.6662, 0.6652, 0.5833], ["N", 0.8361, 0.0016, 0.5829], ["N", 0.6698, 0.1775, 0.5844], ["N", 0.8328, 0.4983, 0.5858], ["N", 0.0003, 0.834, 0.5828], ["N", 0.9999, 0.3324, 0.5834], ["Ga", 0.1665, 0.6675, 0.5412], ["Ga", 0.3329, 0.0008, 0.542], ["Ga", 0.1672, 0.1656, 0.5416], ["Ga", 0.3347, 0.4997, 0.5418], ["Ga", 0.5006, 0.8339, 0.5406], ["Ga", 0.5011, 0.3348, 0.5431], ["Ga", 0.6657, 0.665, 0.5419], ["Ga", 0.8344, 0.0004, 0.5413], ["Ga", 0.6676, 0.17, 0.5423], ["Ga", 0.8314, 0.4984, 0.5428], ["Ga", 0.9996, 0.8334, 0.5414], ["Ga", 0.0001, 0.333, 0.5415], ["N", 0.0, 0.5, 0.5286], ["N", 0.1667, 0.8333, 0.5286], ["N", 0.0, 0.0, 0.5286], ["N", 0.1667, 0.3333, 0.5286], ["N", 0.3333, 0.6667, 0.5286], ["N", 0.3333, 0.1667, 0.5286], ["N", 0.5, 0.5, 0.5286], ["N", 0.6667, 0.8333, 0.5286], ["N", 0.5, 0.0, 0.5286], ["N", 0.6667, 0.3333, 0.5286], ["N", 0.8333, 0.6667, 0.5286], ["N", 0.8333, 0.1667, 0.5286], ["Ga", 0.0, 0.5, 0.4869], ["Ga", 0.1667, 0.8333, 0.4869], ["Ga", 0.0, 0.0, 0.4869], ["Ga", 0.1667, 0.3333, 0.4869], ["Ga", 0.3333, 0.6667, 0.4869], ["Ga", 0.3333, 0.1667, 0.4869], ["Ga", 0.5, 0.5, 0.4869], ["Ga", 0.6667, 0.8333, 0.4869], ["Ga", 0.5, 0.0, 0.4869], ["Ga", 0.6667, 0.3333, 0.4869], ["Ga", 0.8333, 0.6667, 0.4869], ["Ga", 0.8333, 0.1667, 0.4869], ["N", 0.1667, 0.6667, 0.4733], ["N", 0.3333, 1.0, 0.4733], ["N", 0.1667, 0.1667, 0.4733], ["N", 0.3333, 0.5, 0.4733], ["N", 0.5, 0.8333, 0.4733], ["N", 0.5, 0.3333, 0.4733], ["N", 0.6667, 0.6667, 0.4733], ["N", 0.8333, 1.0, 0.4733], ["N", 0.6667, 0.1667, 0.4733], ["N", 0.8333, 0.5, 0.4733], ["N", 0.0, 0.8333, 0.4733], ["N", 1.0, 0.3333, 0.4733], ["Ga", 0.1667, 0.6667, 0.4316], ["Ga", 0.3333, 1.0, 0.4316], ["Ga", 0.1667, 0.1667, 0.4316], ["Ga", 0.3333, 0.5, 0.4316], ["Ga", 0.5, 0.8333, 0.4316], ["Ga", 0.5, 0.3333, 0.4316], ["Ga", 0.6667, 0.6667, 0.4316], ["Ga", 0.8333, 1.0, 0.4316], ["Ga", 0.6667, 0.1667, 0.4316], ["Ga", 0.8333, 0.5, 0.4316], ["Ga", 0.0, 0.8333, 0.4316], ["Ga", 1.0, 0.3333, 0.4316], ["N", 0.0, 0.5, 0.418], ["N", 0.1667, 0.8333, 0.418], ["N", 0.0, 0.0, 0.418], ["N", 0.1667, 0.3333, 0.418], ["N", 0.3333, 0.6667, 0.418], ["N", 0.3333, 0.1667, 0.418], ["N", 0.5, 0.5, 0.418], ["N", 0.6667, 0.8333, 0.418], ["N", 0.5, 0.0, 0.418], ["N", 0.6667, 0.3333, 0.418], ["N", 0.8333, 0.6667, 0.418], ["N", 0.8333, 0.1667, 0.418], ["Ga", 0.0, 0.5, 0.3763], ["Ga", 0.1667, 0.8333, 0.3763], ["Ga", 0.0, 0.0, 0.3763], ["Ga", 0.1667, 0.3333, 0.3763], ["Ga", 0.3333, 0.6667, 0.3763], ["Ga", 0.3333, 0.1667, 0.3763], ["Ga", 0.5, 0.5, 0.3763], ["Ga", 0.6667, 0.8333, 0.3763], ["Ga", 0.5, 0.0, 0.3763], ["Ga", 0.6667, 0.3333, 0.3763], ["Ga", 0.8333, 0.6667, 0.3763], ["Ga", 0.8333, 0.1667, 0.3763], ["N", 0.1667, 0.6667, 0.3626], ["N", 0.3333, 1.0, 0.3626], ["N", 0.1667, 0.1667, 0.3626], ["N", 0.3333, 0.5, 0.3626], ["N", 0.5, 0.8333, 0.3626], ["N", 0.5, 0.3333, 0.3626], ["N", 0.6667, 0.6667, 0.3626], ["N", 0.8333, 1.0, 0.3626], ["N", 0.6667, 0.1667, 0.3626], ["N", 0.8333, 0.5, 0.3626], ["N", 0.0, 0.8333, 0.3626], ["N", 1.0, 0.3333, 0.3626], ["H", 0.3333, 1.0, 0.3409], ["H", 0.1667, 0.1667, 0.3409], ["H", 0.3333, 0.5, 0.3409], ["H", 0.5, 0.8333, 0.3409], ["H", 0.6667, 0.6667, 0.3409], ["H", 0.6667, 0.1667, 0.3409], ["H", 0.8333, 0.5, 0.3409], ["H", 0.0, 0.8333, 0.3409], ["H", 1.0, 0.3333, 0.3409], ["Ga", 0.9998, 0.4937, 0.9996], ["Ga", 0.1826, 0.8356, 0.997], ["Ga", 0.0125, 0.005, 0.9946], ["Ga", 0.1696, 0.3289, 0.0006], ["Ga", 0.3296, 0.6587, 0.001], ["Ga", 0.3428, 0.1715, 0.0001], ["Ga", 0.5041, 0.5012, 0.0003], ["Ga", 0.6739, 0.8335, 0.0023], ["Ga", 0.5082, 1.0, 0.9952], ["Ga", 0.6714, 0.3375, 0.0021], ["Ga", 0.8406, 0.6702, 0.0077], ["Ga", 0.8417, 0.1663, 0.9993], ["N", 0.1646, 0.6643, 0.013], ["N", 0.3437, 0.0024, 0.0126], ["N", 0.1722, 0.1636, 0.0137], ["N", 0.3371, 0.4972, 0.0144], ["N", 0.5021, 0.8309, 0.0118], ["N", 0.5065, 0.3378, 0.0147], ["N", 0.6706, 0.6651, 0.015], ["N", 0.8418, 0.9993, 0.0133], ["N", 0.6723, 0.1678, 0.0119], ["N", 0.8387, 0.5022, 0.0149], ["N", 0.0116, 0.837, 0.0108], ["N", 0.0044, 0.3313, 0.0148], ["Ga", 0.1657, 0.6666, 0.0549], ["Ga", 0.3354, 0.0006, 0.0543], ["Ga", 0.167, 0.166, 0.0549], ["Ga", 0.3332, 0.4991, 0.0556], ["Ga", 0.4997, 0.8339, 0.0546], ["Ga", 0.5, 0.3336, 0.0558], ["Ga", 0.6652, 0.6659, 0.0567], ["Ga", 0.836, 0.001, 0.0548], ["Ga", 0.667, 0.1654, 0.0545], ["Ga", 0.8344, 0.4987, 0.0566], ["Ga", 0.0049, 0.8377, 0.0549], ["Ga", 0.0006, 0.3328, 0.0556], ["N", 0.0, 0.5, 0.0689], ["N", 0.1667, 0.8333, 0.0689], ["N", 0.0, 0.0, 0.0689], ["N", 0.1667, 0.3333, 0.0689], ["N", 0.3333, 0.6667, 0.0689], ["N", 0.3333, 0.1667, 0.0689], ["N", 0.5, 0.5, 0.0689], ["N", 0.6667, 0.8333, 0.0689], ["N", 0.5, 0.0, 0.0689], ["N", 0.6667, 0.3333, 0.0689], ["N", 0.8333, 0.6667, 0.0689], ["N", 0.8333, 0.1667, 0.0689], ["Ga", 0.0, 0.5, 0.1106], ["Ga", 0.1667, 0.8333, 0.1106], ["Ga", 0.0, 0.0, 0.1106], ["Ga", 0.1667, 0.3333, 0.1106], ["Ga", 0.3333, 0.6667, 0.1106], ["Ga", 0.3333, 0.1667, 0.1106], ["Ga", 0.5, 0.5, 0.1106], ["Ga", 0.6667, 0.8333, 0.1106], ["Ga", 0.5, 0.0, 0.1106], ["Ga", 0.6667, 0.3333, 0.1106], ["Ga", 0.8333, 0.6667, 0.1106], ["Ga", 0.8333, 0.1667, 0.1106], ["N", 0.1667, 0.6667, 0.1243], ["N", 0.3333, 1.0, 0.1243], ["N", 0.1667, 0.1667, 0.1243], ["N", 0.3333, 0.5, 0.1243], ["N", 0.5, 0.8333, 0.1243], ["N", 0.5, 0.3333, 0.1243], ["N", 0.6667, 0.6667, 0.1243], ["N", 0.8333, 1.0, 0.1243], ["N", 0.6667, 0.1667, 0.1243], ["N", 0.8333, 0.5, 0.1243], ["N", 0.0, 0.8333, 0.1243], ["N", 1.0, 0.3333, 0.1243], ["Ga", 0.1667, 0.6667, 0.1659], ["Ga", 0.3333, 1.0, 0.1659], ["Ga", 0.1667, 0.1667, 0.1659], ["Ga", 0.3333, 0.5, 0.1659], ["Ga", 0.5, 0.8333, 0.1659], ["Ga", 0.5, 0.3333, 0.1659], ["Ga", 0.6667, 0.6667, 0.1659], ["Ga", 0.8333, 1.0, 0.1659], ["Ga", 0.6667, 0.1667, 0.1659], ["Ga", 0.8333, 0.5, 0.1659], ["Ga", 0.0, 0.8333, 0.1659], ["Ga", 1.0, 0.3333, 0.1659], ["N", 0.0, 0.5, 0.1796], ["N", 0.1667, 0.8333, 0.1796], ["N", 0.0, 0.0, 0.1796], ["N", 0.1667, 0.3333, 0.1796], ["N", 0.3333, 0.6667, 0.1796], ["N", 0.3333, 0.1667, 0.1796], ["N", 0.5, 0.5, 0.1796], ["N", 0.6667, 0.8333, 0.1796], ["N", 0.5, 0.0, 0.1796], ["N", 0.6667, 0.3333, 0.1796], ["N", 0.8333, 0.6667, 0.1796], ["N", 0.8333, 0.1667, 0.1796], ["Ga", 0.0, 0.5, 0.2212], ["Ga", 0.1667, 0.8333, 0.2212], ["Ga", 0.0, 0.0, 0.2212], ["Ga", 0.1667, 0.3333, 0.2212], ["Ga", 0.3333, 0.6667, 0.2212], ["Ga", 0.3333, 0.1667, 0.2212], ["Ga", 0.5, 0.5, 0.2212], ["Ga", 0.6667, 0.8333, 0.2212], ["Ga", 0.5, 0.0, 0.2212], ["Ga", 0.6667, 0.3333, 0.2212], ["Ga", 0.8333, 0.6667, 0.2212], ["Ga", 0.8333, 0.1667, 0.2212], ["N", 0.1667, 0.6667, 0.2349], ["N", 0.3333, 1.0, 0.2349], ["N", 0.1667, 0.1667, 0.2349], ["N", 0.3333, 0.5, 0.2349], ["N", 0.5, 0.8333, 0.2349], ["N", 0.5, 0.3333, 0.2349], ["N", 0.6667, 0.6667, 0.2349], ["N", 0.8333, 1.0, 0.2349], ["N", 0.6667, 0.1667, 0.2349], ["N", 0.8333, 0.5, 0.2349], ["N", 0.0, 0.8333, 0.2349], ["N", 1.0, 0.3333, 0.2349], ["H", 0.3333, 1.0, 0.2566], ["H", 0.1667, 0.1667, 0.2566], ["H", 0.3333, 0.5, 0.2566], ["H", 0.5, 0.8333, 0.2566], ["H", 0.6667, 0.6667, 0.2566], ["H", 0.6667, 0.1667, 0.2566], ["H", 0.8333, 0.5, 0.2566], ["H", 0.0, 0.8333, 0.2566], ["H", 1.0, 0.3333, 0.2566], ["O", 0.5353, 0.9964, 0.6321], ["N", 0.9498, 0.1765, 0.7299], ["N", 0.4078, 0.6733, 0.7575], ["Al", 0.0377, 0.0246, 0.8054], ["Al", 0.4901, 0.3257, 0.7657], ["N", 0.8552, 0.15, 0.958], ["Si", 0.6164, 0.2275, 0.8951], ["Si", 0.9959, 0.8067, 0.7285], ["Si", 0.508, 0.8497, 0.6438], ["N", 0.4172, 0.8734, 0.7871], ["Al", 0.1979, 0.1723, 0.9413], ["N", 0.1669, 0.1879, 0.689], ["Al", 0.3252, 0.1958, 0.7047], ["O", 0.6936, 0.1308, 0.7004], ["Si", 0.6737, 0.691, 0.6468], ["O", 0.1154, 0.7932, 0.6379], ["Al", 0.0046, 0.4848, 0.7995], ["N", 0.404, 0.8689, 0.7236], ["Si", 0.6925, 0.0857, 0.9375], ["N", 0.2055, 0.0232, 0.7984], ["N", 0.4431, 0.3253, 0.8075], ["N", 0.0703, 0.2545, 0.8734], ["Si", 0.9998, 0.2467, 0.8055], ["Si", 0.994, 0.8302, 0.6526], ["O", 0.2844, 0.6158, 0.9627], ["Si", 0.8254, 0.4801, 0.751], ["N", 0.6661, 0.8291, 0.7942], ["N", 0.6373, 0.3517, 0.644], ["Si", 0.603, 0.6802, 0.9424], ["O", 0.8566, 0.4725, 0.784], ["N", 0.7286, 0.9807, 0.9164], ["O", 0.4546, 0.3599, 0.685], ["N", 0.3345, 0.187, 0.6373], ["N", 0.6876, 0.6488, 0.6824], ["O", 0.7684, 0.808, 0.8463], ["Al", 0.3604, 0.0308, 0.944], ["N", 0.4298, 0.126, 0.6867], ["Al", 0.3577, 0.147, 0.8235], ["O", 0.3057, 0.1865, 0.7419], ["O", 0.7135, 0.8148, 0.9636], ["N", 0.9127, 0.0785, 0.7929], ["O", 0.2524, 0.8566, 0.9589], ["N", 0.3068, 0.7658, 0.8429], ["N", 0.9051, 0.699, 0.8713], ["N", 0.528, 0.8112, 0.8651], ["O", 0.6573, 0.4097, 0.7471], ["Si", 0.581, 0.4569, 0.8259], ["N", 0.9781, 0.8186, 0.6887], ["Al", 0.6114, 0.8161, 0.8982], ["N", 0.8319, 0.6888, 0.6374], ["N", 0.5059, 0.515, 0.9587], ["Si", 0.5093, 0.05, 0.7947], ["Si", 0.008, 0.3213, 0.9486], ["Al", 0.947, 0.3277, 0.8656], ["O", 0.0278, 0.0061, 0.8486], ["Al", 0.0894, 0.8142, 0.7894], ["N", 0.0686, 0.3771, 0.7806], ["Si", 0.0859, 0.2585, 0.7063], ["N", 0.2972, 0.1828, 0.8626], ["Al", 0.8531, 0.9817, 0.9436], ["Al", 0.0136, 0.3297, 0.6457], ["O", 0.4761, 0.8512, 0.677], ["Al", 0.8358, 0.3028, 0.6991], ["O", 0.9912, 0.3072, 0.6822], ["Al", 0.8346, 0.4888, 0.8622], ["Al", 0.3314, 0.4951, 0.944], ["O", 0.8664, 0.4693, 0.6824], ["N", 0.8764, 0.5403, 0.9174], ["N", 0.7197, 0.2423, 0.9245], ["Si", 0.3461, 0.524, 0.738], ["Si", 0.9243, 0.8302, 0.8483], ["Al", 0.4842, 0.5307, 0.6798], ["Al", 0.466, 0.9426, 0.8565], ["Si", 0.1397, 0.1787, 0.8533], ["O", 0.8635, 0.1637, 0.6356], ["N", 0.665, 0.8426, 0.6361], ["Si", 0.0191, 0.3376, 0.7468], ["N", 0.5507, 0.3336, 0.9059], ["Al", 0.717, 0.2403, 0.8284], ["N", 0.1616, 0.3269, 0.9598], ["Si", 0.2994, 0.7252, 0.8063], ["Al", 0.5148, 0.3554, 0.9439], ["Si", 0.4757, 0.848, 0.7538], ["N", 0.4058, 0.4479, 0.7634], ["N", 0.0175, 0.5301, 0.8692], ["Si", 0.8029, 0.3998, 0.942], ["Si", 0.4746, 0.2495, 0.6601], ["N", 0.9129, 0.3997, 0.7323], ["O", 0.1964, 0.9053, 0.8669], ["Al", 0.7548, 0.5162, 0.6639], ["N", 0.5147, 0.5559, 0.6393], ["N", 0.0017, 0.9862, 0.639], ["Si", 0.7484, 0.7609, 0.812], ["N", 0.6852, 0.1126, 0.7984], ["Al", 0.5136, 0.6457, 0.7859], ["O", 0.6796, 0.3987, 0.9626], ["Al", 0.1685, 0.7318, 0.8693], ["Si", 0.7356, 0.9991, 0.7844], ["Si", 0.2754, 0.0514, 0.7633], ["O", 0.3455, 0.7208, 0.6333], ["N", 0.7968, 0.9454, 0.6887], ["N", 0.9355, 0.8159, 0.8103], ["N", 0.5218, 0.0053, 0.9534], ["N", 0.1319, 0.8988, 0.7508], ["Si", 0.8154, 0.809, 0.6985], ["O", 0.8543, 0.8238, 0.7325], ["Si", 0.3017, 0.0485, 0.8836], ["Al", 0.1701, 0.1637, 0.651], ["N", 0.4749, 0.7005, 0.926], ["Al", 0.8359, 0.0015, 0.6522], ["N", 0.1488, 0.2407, 0.8186], ["N", 0.1734, 0.4065, 0.7273], ["O", 0.0524, 0.5008, 0.6344], ["O", 0.1481, 0.3017, 0.6343], ["Al", 0.7741, 0.0358, 0.7201], ["N", 0.1302, 0.6735, 0.7978], ["O", 0.2884, 0.5286, 0.8724], ["N", 0.7156, 0.701, 0.9147], ["N", 0.3635, 0.5985, 0.8151], ["N", 0.0272, 0.0168, 0.9539], ["N", 0.6369, 0.5937, 0.8043], ["N", 0.364, 0.1925, 0.9598], ["N", 0.4524, 0.1253, 0.7698], ["Al", 0.4282, 0.3573, 0.884], ["N", 0.9259, 0.3233, 0.8263], ["N", 0.6563, 0.9631, 0.7503], ["N", 0.7506, 0.2832, 0.8691], ["N", 0.1846, 0.6606, 0.6888], ["N", 0.9426, 0.4244, 0.9621], ["N", 0.2006, 0.7054, 0.9077], ["Al", 0.3317, 0.7568, 0.9378], ["N", 0.0612, 0.4065, 0.9148], ["O", 0.7129, 0.4245, 0.8323], ["Al", 0.1723, 0.6684, 0.6509], ["Al", 0.503, 0.0254, 0.7005], ["O", 0.5238, 0.4749, 0.8568], ["N", 0.9376, 0.6366, 0.7341], ["Si", 0.3563, 0.7296, 0.7009], ["Si", 0.831, 0.6583, 0.9042], ["N", 0.4052, 0.6015, 0.7034], ["Al", 0.3104, 0.3941, 0.8002], ["Si", 0.3862, 0.6647, 0.8515], ["O", 0.2502, 0.0539, 0.916], ["N", 0.4665, 0.0612, 0.8875], ["Si", 0.1877, 0.3926, 0.8931], ["Al", 0.0151, 0.5702, 0.7086], ["N", 0.4881, 0.0881, 0.8297], ["Si", 0.0474, 0.554, 0.9063], ["N", 0.3024, 0.362, 0.9121]]}, "structure_after_r2scan": {"lattice_angstrom": [[9.567, 5.524, 0.0], [-9.567, 5.524, 0.0], [0.0, 0.0, 46.957]], "sites_fractional": [["Ga", 0.9992, 0.4987, 0.5955], ["Ga", 0.1613, 0.8335, 0.5968], ["Ga", 0.9976, 0.997, 0.5978], ["Ga", 0.1648, 0.3277, 0.5954], ["Ga", 0.3309, 0.667, 0.5944], ["Ga", 0.3337, 0.1706, 0.599], ["Ga", 0.4929, 0.4993, 0.6013], ["Ga", 0.6636, 0.8319, 0.5947], ["Ga", 0.5, 0.0031, 0.5949], ["Ga", 0.656, 0.3355, 0.604], ["Ga", 0.8306, 0.6663, 0.597], ["Ga", 0.8267, 0.1624, 0.5961], ["N", 0.1634, 0.6684, 0.5833], ["N", 0.3293, 0.9989, 0.5845], ["N", 0.1631, 0.1614, 0.5831], ["N", 0.3285, 0.4985, 0.5841], ["N", 0.4979, 0.8328, 0.5818], ["N", 0.4986, 0.3379, 0.5846], ["N", 0.6628, 0.6638, 0.5835], ["N", 0.832, 0.9989, 0.5832], ["N", 0.6659, 0.1746, 0.5846], ["N", 0.8291, 0.4965, 0.586], ["N", 0.9971, 0.832, 0.5832], ["N", 0.9964, 0.3303, 0.5834], ["Ga", 0.1662, 0.6674, 0.5416], ["Ga", 0.3323, 0.0004, 0.5425], ["Ga", 0.1667, 0.1654, 0.5421], ["Ga", 0.3341, 0.4994, 0.5423], ["Ga", 0.5002, 0.8336, 0.541], ["Ga", 0.5006, 0.3346, 0.5435], ["Ga", 0.6654, 0.6651, 0.5423], ["Ga", 0.8339, 0.0, 0.5418], ["Ga", 0.6671, 0.1697, 0.5427], ["Ga", 0.8308, 0.4982, 0.5433], ["Ga", 0.9994, 0.8333, 0.5419], ["Ga", 0.9997, 0.3327, 0.5418], ["N", 0.0, 0.5, 0.5286], ["N", 0.1667, 0.8333, 0.5286], ["N", 0.0, 0.0, 0.5286], ["N", 0.1667, 0.3333, 0.5286], ["N", 0.3333, 0.6667, 0.5286], ["N", 0.3333, 0.1667, 0.5286], ["N", 0.5, 0.5, 0.5286], ["N", 0.6667, 0.8333, 0.5286], ["N", 0.5, 0.0, 0.5286], ["N", 0.6667, 0.3333, 0.5286], ["N", 0.8333, 0.6667, 0.5286], ["N", 0.8333, 0.1667, 0.5286], ["Ga", 0.0, 0.5, 0.4869], ["Ga", 0.1667, 0.8333, 0.4869], ["Ga", 0.0, 0.0, 0.4869], ["Ga", 0.1667, 0.3333, 0.4869], ["Ga", 0.3333, 0.6667, 0.4869], ["Ga", 0.3333, 0.1667, 0.4869], ["Ga", 0.5, 0.5, 0.4869], ["Ga", 0.6667, 0.8333, 0.4869], ["Ga", 0.5, 0.0, 0.4869], ["Ga", 0.6667, 0.3333, 0.4869], ["Ga", 0.8333, 0.6667, 0.4869], ["Ga", 0.8333, 0.1667, 0.4869], ["N", 0.1667, 0.6667, 0.4733], ["N", 0.3333, 1.0, 0.4733], ["N", 0.1667, 0.1667, 0.4733], ["N", 0.3333, 0.5, 0.4733], ["N", 0.5, 0.8333, 0.4733], ["N", 0.5, 0.3333, 0.4733], ["N", 0.6667, 0.6667, 0.4733], ["N", 0.8333, 1.0, 0.4733], ["N", 0.6667, 0.1667, 0.4733], ["N", 0.8333, 0.5, 0.4733], ["N", 0.0, 0.8333, 0.4733], ["N", 1.0, 0.3333, 0.4733], ["Ga", 0.1667, 0.6667, 0.4316], ["Ga", 0.3333, 1.0, 0.4316], ["Ga", 0.1667, 0.1667, 0.4316], ["Ga", 0.3333, 0.5, 0.4316], ["Ga", 0.5, 0.8333, 0.4316], ["Ga", 0.5, 0.3333, 0.4316], ["Ga", 0.6667, 0.6667, 0.4316], ["Ga", 0.8333, 1.0, 0.4316], ["Ga", 0.6667, 0.1667, 0.4316], ["Ga", 0.8333, 0.5, 0.4316], ["Ga", 0.0, 0.8333, 0.4316], ["Ga", 1.0, 0.3333, 0.4316], ["N", 0.0, 0.5, 0.418], ["N", 0.1667, 0.8333, 0.418], ["N", 0.0, 0.0, 0.418], ["N", 0.1667, 0.3333, 0.418], ["N", 0.3333, 0.6667, 0.418], ["N", 0.3333, 0.1667, 0.418], ["N", 0.5, 0.5, 0.418], ["N", 0.6667, 0.8333, 0.418], ["N", 0.5, 0.0, 0.418], ["N", 0.6667, 0.3333, 0.418], ["N", 0.8333, 0.6667, 0.418], ["N", 0.8333, 0.1667, 0.418], ["Ga", 0.0, 0.5, 0.3763], ["Ga", 0.1667, 0.8333, 0.3763], ["Ga", 0.0, 0.0, 0.3763], ["Ga", 0.1667, 0.3333, 0.3763], ["Ga", 0.3333, 0.6667, 0.3763], ["Ga", 0.3333, 0.1667, 0.3763], ["Ga", 0.5, 0.5, 0.3763], ["Ga", 0.6667, 0.8333, 0.3763], ["Ga", 0.5, 0.0, 0.3763], ["Ga", 0.6667, 0.3333, 0.3763], ["Ga", 0.8333, 0.6667, 0.3763], ["Ga", 0.8333, 0.1667, 0.3763], ["N", 0.1667, 0.6667, 0.3626], ["N", 0.3333, 1.0, 0.3626], ["N", 0.1667, 0.1667, 0.3626], ["N", 0.3333, 0.5, 0.3626], ["N", 0.5, 0.8333, 0.3626], ["N", 0.5, 0.3333, 0.3626], ["N", 0.6667, 0.6667, 0.3626], ["N", 0.8333, 1.0, 0.3626], ["N", 0.6667, 0.1667, 0.3626], ["N", 0.8333, 0.5, 0.3626], ["N", 0.0, 0.8333, 0.3626], ["N", 1.0, 0.3333, 0.3626], ["H", 0.3333, 1.0, 0.3409], ["H", 0.1667, 0.1667, 0.3409], ["H", 0.3333, 0.5, 0.3409], ["H", 0.5, 0.8333, 0.3409], ["H", 0.6667, 0.6667, 0.3409], ["H", 0.6667, 0.1667, 0.3409], ["H", 0.8333, 0.5, 0.3409], ["H", 0.0, 0.8333, 0.3409], ["H", 1.0, 0.3333, 0.3409], ["Ga", 0.9978, 0.4946, 0.0], ["Ga", 0.1816, 0.8373, 0.9968], ["Ga", 0.01, 0.0065, 0.9948], ["Ga", 0.1675, 0.3297, 0.0009], ["Ga", 0.3276, 0.6597, 0.001], ["Ga", 0.3407, 0.1718, 0.0], ["Ga", 0.5021, 0.502, 0.0004], ["Ga", 0.6719, 0.8342, 0.0025], ["Ga", 0.5064, 0.0021, 0.9954], ["Ga", 0.6697, 0.3388, 0.0022], ["Ga", 0.8388, 0.6709, 0.0071], ["Ga", 0.8392, 0.1676, 0.9996], ["N", 0.1633, 0.6658, 0.0133], ["N", 0.3422, 0.0032, 0.0129], ["N", 0.1709, 0.1647, 0.0139], ["N", 0.3355, 0.4985, 0.0146], ["N", 0.5001, 0.8316, 0.0121], ["N", 0.5047, 0.3387, 0.0148], ["N", 0.6692, 0.6659, 0.0152], ["N", 0.8396, 0.0002, 0.0136], ["N", 0.6709, 0.1698, 0.0124], ["N", 0.837, 0.5034, 0.0151], ["N", 0.0102, 0.8378, 0.011], ["N", 0.0026, 0.3323, 0.0152], ["Ga", 0.1656, 0.667, 0.0548], ["Ga", 0.3352, 0.0008, 0.0542], ["Ga", 0.1669, 0.1662, 0.0548], ["Ga", 0.3329, 0.4993, 0.0555], ["Ga", 0.4994, 0.834, 0.0545], ["Ga", 0.4996, 0.3336, 0.0557], ["Ga", 0.6652, 0.6659, 0.0566], ["Ga", 0.8358, 0.0012, 0.0548], ["Ga", 0.6668, 0.1658, 0.0544], ["Ga", 0.8341, 0.4991, 0.0565], ["Ga", 0.0048, 0.8376, 0.0545], ["Ga", 0.0003, 0.3327, 0.0556], ["N", 0.0, 0.5, 0.0689], ["N", 0.1667, 0.8333, 0.0689], ["N", 0.0, 0.0, 0.0689], ["N", 0.1667, 0.3333, 0.0689], ["N", 0.3333, 0.6667, 0.0689], ["N", 0.3333, 0.1667, 0.0689], ["N", 0.5, 0.5, 0.0689], ["N", 0.6667, 0.8333, 0.0689], ["N", 0.5, 0.0, 0.0689], ["N", 0.6667, 0.3333, 0.0689], ["N", 0.8333, 0.6667, 0.0689], ["N", 0.8333, 0.1667, 0.0689], ["Ga", 0.0, 0.5, 0.1106], ["Ga", 0.1667, 0.8333, 0.1106], ["Ga", 0.0, 0.0, 0.1106], ["Ga", 0.1667, 0.3333, 0.1106], ["Ga", 0.3333, 0.6667, 0.1106], ["Ga", 0.3333, 0.1667, 0.1106], ["Ga", 0.5, 0.5, 0.1106], ["Ga", 0.6667, 0.8333, 0.1106], ["Ga", 0.5, 0.0, 0.1106], ["Ga", 0.6667, 0.3333, 0.1106], ["Ga", 0.8333, 0.6667, 0.1106], ["Ga", 0.8333, 0.1667, 0.1106], ["N", 0.1667, 0.6667, 0.1243], ["N", 0.3333, 1.0, 0.1243], ["N", 0.1667, 0.1667, 0.1243], ["N", 0.3333, 0.5, 0.1243], ["N", 0.5, 0.8333, 0.1243], ["N", 0.5, 0.3333, 0.1243], ["N", 0.6667, 0.6667, 0.1243], ["N", 0.8333, 1.0, 0.1243], ["N", 0.6667, 0.1667, 0.1243], ["N", 0.8333, 0.5, 0.1243], ["N", 0.0, 0.8333, 0.1243], ["N", 1.0, 0.3333, 0.1243], ["Ga", 0.1667, 0.6667, 0.1659], ["Ga", 0.3333, 1.0, 0.1659], ["Ga", 0.1667, 0.1667, 0.1659], ["Ga", 0.3333, 0.5, 0.1659], ["Ga", 0.5, 0.8333, 0.1659], ["Ga", 0.5, 0.3333, 0.1659], ["Ga", 0.6667, 0.6667, 0.1659], ["Ga", 0.8333, 1.0, 0.1659], ["Ga", 0.6667, 0.1667, 0.1659], ["Ga", 0.8333, 0.5, 0.1659], ["Ga", 0.0, 0.8333, 0.1659], ["Ga", 1.0, 0.3333, 0.1659], ["N", 0.0, 0.5, 0.1796], ["N", 0.1667, 0.8333, 0.1796], ["N", 0.0, 0.0, 0.1796], ["N", 0.1667, 0.3333, 0.1796], ["N", 0.3333, 0.6667, 0.1796], ["N", 0.3333, 0.1667, 0.1796], ["N", 0.5, 0.5, 0.1796], ["N", 0.6667, 0.8333, 0.1796], ["N", 0.5, 0.0, 0.1796], ["N", 0.6667, 0.3333, 0.1796], ["N", 0.8333, 0.6667, 0.1796], ["N", 0.8333, 0.1667, 0.1796], ["Ga", 0.0, 0.5, 0.2212], ["Ga", 0.1667, 0.8333, 0.2212], ["Ga", 0.0, 0.0, 0.2212], ["Ga", 0.1667, 0.3333, 0.2212], ["Ga", 0.3333, 0.6667, 0.2212], ["Ga", 0.3333, 0.1667, 0.2212], ["Ga", 0.5, 0.5, 0.2212], ["Ga", 0.6667, 0.8333, 0.2212], ["Ga", 0.5, 0.0, 0.2212], ["Ga", 0.6667, 0.3333, 0.2212], ["Ga", 0.8333, 0.6667, 0.2212], ["Ga", 0.8333, 0.1667, 0.2212], ["N", 0.1667, 0.6667, 0.2349], ["N", 0.3333, 1.0, 0.2349], ["N", 0.1667, 0.1667, 0.2349], ["N", 0.3333, 0.5, 0.2349], ["N", 0.5, 0.8333, 0.2349], ["N", 0.5, 0.3333, 0.2349], ["N", 0.6667, 0.6667, 0.2349], ["N", 0.8333, 1.0, 0.2349], ["N", 0.6667, 0.1667, 0.2349], ["N", 0.8333, 0.5, 0.2349], ["N", 0.0, 0.8333, 0.2349], ["N", 1.0, 0.3333, 0.2349], ["H", 0.3333, 1.0, 0.2566], ["H", 0.1667, 0.1667, 0.2566], ["H", 0.3333, 0.5, 0.2566], ["H", 0.5, 0.8333, 0.2566], ["H", 0.6667, 0.6667, 0.2566], ["H", 0.6667, 0.1667, 0.2566], ["H", 0.8333, 0.5, 0.2566], ["H", 0.0, 0.8333, 0.2566], ["H", 1.0, 0.3333, 0.2566], ["O", 0.5277, 0.9922, 0.6327], ["N", 0.9391, 0.1709, 0.7306], ["N", 0.3951, 0.6691, 0.7583], ["Al", 0.0245, 0.0225, 0.8065], ["Al", 0.4771, 0.3218, 0.7673], ["N", 0.8508, 0.151, 0.9587], ["Si", 0.609, 0.2291, 0.8958], ["Si", 0.9847, 0.7993, 0.7299], ["Si", 0.4999, 0.8459, 0.6448], ["N", 0.4038, 0.8692, 0.7881], ["Al", 0.1928, 0.1721, 0.9412], ["N", 0.1591, 0.1841, 0.6896], ["Al", 0.3167, 0.1914, 0.7057], ["O", 0.6826, 0.1238, 0.7006], ["Si", 0.666, 0.6872, 0.6476], ["O", 0.1076, 0.7888, 0.6383], ["Al", 0.9912, 0.4805, 0.7996], ["N", 0.3912, 0.8639, 0.7243], ["Si", 0.689, 0.0886, 0.9381], ["N", 0.191, 0.0197, 0.7997], ["N", 0.4286, 0.3217, 0.8088], ["N", 0.0586, 0.2547, 0.8744], ["Si", 0.9862, 0.243, 0.806], ["Si", 0.9859, 0.826, 0.6535], ["O", 0.276, 0.6133, 0.9634], ["Si", 0.8116, 0.4733, 0.7514], ["N", 0.6533, 0.8265, 0.7956], ["N", 0.6282, 0.3487, 0.6442], ["Si", 0.5956, 0.681, 0.9427], ["O", 0.8431, 0.4676, 0.7843], ["N", 0.7222, 0.9811, 0.9173], ["O", 0.4467, 0.3556, 0.6854], ["N", 0.3267, 0.1832, 0.6378], ["N", 0.6795, 0.6442, 0.6831], ["O", 0.7545, 0.8031, 0.8478], ["Al", 0.3614, 0.0338, 0.9429], ["N", 0.4204, 0.1212, 0.6874], ["Al", 0.3449, 0.1434, 0.8242], ["O", 0.2895, 0.1774, 0.7424], ["O", 0.7076, 0.8147, 0.9641], ["N", 0.8985, 0.0745, 0.7941], ["O", 0.253, 0.8596, 0.9592], ["N", 0.2938, 0.7635, 0.844], ["N", 0.8931, 0.6941, 0.8719], ["N", 0.5159, 0.8111, 0.8664], ["O", 0.6431, 0.4038, 0.7478], ["Si", 0.5671, 0.4537, 0.8267], ["N", 0.97, 0.8152, 0.6894], ["Al", 0.6037, 0.8175, 0.8986], ["N", 0.8244, 0.6859, 0.638], ["N", 0.4994, 0.5157, 0.9592], ["Si", 0.4952, 0.0452, 0.7962], ["Si", 0.0037, 0.3228, 0.9493], ["Al", 0.9359, 0.3263, 0.8652], ["O", 0.0135, 0.0037, 0.8503], ["Al", 0.0762, 0.8106, 0.7908], ["N", 0.0571, 0.3734, 0.7812], ["Si", 0.0769, 0.2526, 0.7073], ["N", 0.2845, 0.1806, 0.8636], ["Al", 0.8476, 0.982, 0.9439], ["Al", 0.007, 0.3262, 0.6468], ["O", 0.4646, 0.8463, 0.6778], ["Al", 0.8257, 0.2947, 0.6998], ["O", 0.9801, 0.2984, 0.6828], ["Al", 0.8235, 0.4868, 0.8615], ["Al", 0.324, 0.4946, 0.944], ["O", 0.8567, 0.4623, 0.6826], ["N", 0.8714, 0.5438, 0.9193], ["N", 0.7143, 0.2446, 0.9252], ["Si", 0.3357, 0.5193, 0.7392], ["Si", 0.9112, 0.8273, 0.8492], ["Al", 0.4756, 0.5268, 0.6808], ["Al", 0.4522, 0.9395, 0.8579], ["Si", 0.1264, 0.1764, 0.8542], ["O", 0.8576, 0.1604, 0.6359], ["N", 0.6578, 0.8395, 0.6368], ["Si", 0.0086, 0.3322, 0.7474], ["N", 0.545, 0.3369, 0.9065], ["Al", 0.7027, 0.235, 0.8293], ["N", 0.1565, 0.3276, 0.9607], ["Si", 0.2852, 0.7215, 0.8073], ["Al", 0.51, 0.3574, 0.9443], ["Si", 0.4626, 0.8438, 0.7548], ["N", 0.3913, 0.441, 0.7645], ["N", 0.0053, 0.5265, 0.8702], ["Si", 0.7975, 0.401, 0.9427], ["Si", 0.4663, 0.2446, 0.661], ["N", 0.9, 0.3926, 0.733], ["O", 0.1827, 0.9023, 0.8687], ["Al", 0.7457, 0.5113, 0.6651], ["N", 0.5078, 0.5527, 0.6398], ["N", 0.9946, 0.9824, 0.6396], ["Si", 0.7345, 0.758, 0.8131], ["N", 0.6708, 0.1077, 0.7998], ["Al", 0.5006, 0.6439, 0.7872], ["O", 0.6747, 0.4012, 0.9634], ["Al", 0.1556, 0.7291, 0.87], ["Si", 0.7213, 0.9956, 0.7855], ["Si", 0.2612, 0.0468, 0.7647], ["O", 0.3378, 0.7175, 0.6337], ["N", 0.7878, 0.9408, 0.6895], ["N", 0.9225, 0.8133, 0.8117], ["N", 0.5221, 0.0127, 0.9546], ["N", 0.1182, 0.892, 0.7524], ["Si", 0.8071, 0.8052, 0.6992], ["O", 0.8436, 0.8176, 0.7331], ["Si", 0.2888, 0.0471, 0.8845], ["Al", 0.1628, 0.1599, 0.6519], ["N", 0.467, 0.7016, 0.9271], ["Al", 0.8291, 0.999, 0.6533], ["N", 0.135, 0.2368, 0.8195], ["N", 0.1633, 0.4015, 0.7279], ["O", 0.0462, 0.4967, 0.6347], ["O", 0.1406, 0.2977, 0.6348], ["Al", 0.7621, 0.0295, 0.7213], ["N", 0.1156, 0.6692, 0.799], ["O", 0.2809, 0.529, 0.8738], ["N", 0.7086, 0.7022, 0.9154], ["N", 0.3493, 0.5961, 0.8162], ["N", 0.0218, 0.0191, 0.9546], ["N", 0.6235, 0.5911, 0.8054], ["N", 0.3613, 0.1936, 0.96], ["N", 0.4381, 0.1226, 0.7717], ["Al", 0.4178, 0.3552, 0.8845], ["N", 0.9121, 0.3203, 0.8264], ["N", 0.6435, 0.96, 0.7513], ["N", 0.74, 0.2809, 0.8697], ["N", 0.1737, 0.6522, 0.6897], ["N", 0.9347, 0.4224, 0.9632], ["N", 0.1886, 0.7039, 0.9085], ["Al", 0.3189, 0.7502, 0.9375], ["N", 0.0587, 0.4101, 0.9164], ["O", 0.698, 0.4199, 0.8329], ["Al", 0.164, 0.6639, 0.652], ["Al", 0.4921, 0.0195, 0.7016], ["O", 0.5121, 0.4734, 0.8578], ["N", 0.9244, 0.6289, 0.7342], ["Si", 0.3456, 0.7237, 0.7021], ["Si", 0.8182, 0.6528, 0.9044], ["N", 0.3972, 0.5978, 0.7044], ["Al", 0.2967, 0.3899, 0.8008], ["Si", 0.3751, 0.6645, 0.8523], ["O", 0.2395, 0.0554, 0.917], ["N", 0.4542, 0.0606, 0.8901], ["Si", 0.1787, 0.392, 0.8937], ["Al", 0.0041, 0.5621, 0.7095], ["N", 0.4732, 0.0834, 0.8315], ["Si", 0.0371, 0.5521, 0.907], ["N", 0.2916, 0.3582, 0.9129]]}, "definitions": "The barrier for holes is the channel's valence edge less the insulator's, and that for electrons is the insulator's conduction edge less the channel's. By our own rule, the glass's valence edge passes over one filled level for every 20 anions, which in oxides usually puts it 0.2 to 0.7 eV under the highest, and with nitrogen can put it further. Its conduction edge passes over up to as many empty levels that are spread over fewer than ten atoms.", "run_times": ["r²SCAN and HSE06 on the channel's crystal (4 atoms): 11 s on 16 vCPUs (Intel Xeon).", "melt, quench and vibrations of the glass with PET-MAD, 6 runs (133 atoms): 2,702 to 4,675 s each on 4 vCPUs (AMD EPYC).", "r²SCAN relaxation of the glass in the DFT code, 6 runs (133 atoms): 99 to 335 s each on 16 vCPUs (AMD EPYC, Intel Xeon).", "levels of the glass in the DFT code, once with HSE06 and twice with dielectric-dependent PBE0, 6 runs (133 atoms): 157 to 650 s each on 16 vCPUs (AMD EPYC, Intel Xeon).", "melt and quench of the insulator on the channel with PET-MAD, 10 runs (317 atoms): 841 to 2,036 s each on 16 vCPUs (AMD EPYC).", "r²SCAN relaxation of the stack in the DFT code, 10 runs (407 atoms): 365 to 685 s each on 16 vCPUs (AMD EPYC, Intel Xeon)."]}